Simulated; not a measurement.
{"series": "on amorphous HfO₂ with 6.7 OH per nm²: AlL₃ binds at O–H and loses L as HL", "what_changes": "the ligand L", "about": "These values are gathered from the members' own records, and the series may have further members that aren't given here. A pair of members is compared in the methods that have both. The methods disagree on it if two put it in opposite orders, each by more than any stated margin, and it's otherwise too close to tell if one is within that margin. Signs are counted likewise. A percentage is null where the mean size is within the margin. Agreement between methods doesn't show that they're right.", "quantities": [{"quantity": "the barrier from the lowest earlier minimum on the surface to the saddle, in eV", "methods_and_checks": ["Plane-wave PAW DFT on slabs in the DFT code, with no zero-point terms. A learned potential proposed the structures, r²SCAN+rVV10 converged them, and any other method is a single point on those. This sort of step missed our check against measurements. Against 4 measured apparent activation energies, of silanes with silica's OH and of water with Al–CH₃, with zero-point terms added, r²SCAN+rVV10 was off by 0.27 eV on average (31% of their mean size), and too low in 2. On the same structures the error was 0.26 eV (30%) in HSE06-D3(BJ), 0.28 eV (33%) in rev-vdW-DF2, 0.48 eV (56%) in RPBE. Of 5 differences over 0.3 eV between those cases, r²SCAN+rVV10 had the right sign in 3, and was off by 0.45 eV (55%) on average. One reference was measured in supercritical CO₂, and one is our slope through two measured rates. No barrier of a metal precursor, or on a nitride, was checked. As a rough test of energies, one molecule's ligand exchanges in r²SCAN+rVV10 released this share of a whole cycle's measured heat, which includes the film's condensation: 72% for Al₂O₃. RPBE has no dispersion term, so can put a state that dispersion binds, as it does a large adsorbed molecule, far too high. The methods' agreement is therefore also counted without it."], "members": [{"member": "Cl (monomer)", "note": "Its own record lists a doubt. It lies at whichever site of one amorphous patch its own search chose, so a difference from another member can be that of their sites.", "r²SCAN+rVV10": 0.9, "HSE06-D3(BJ)": 0.86, "rev-vdW-DF2": 0.84, "RPBE": 1.15, "ωB97M-V": 0.91}, {"member": "Et (monomer)", "note": "It lies at whichever site of one amorphous patch its own search chose, so a difference from another member can be that of their sites.", "r²SCAN+rVV10": 0.45, "HSE06-D3(BJ)": 0.57, "rev-vdW-DF2": 0.38, "RPBE": 0.2, "ωB97M-V": 0.67}], "agreement": {"margin": 0.03, "all methods but RPBE": {"on_each_member's_sign": {"agree": 2, "disagree": 0}, "on_each_pair's_order": {"agree": 1, "disagree": 0}}, "all methods": {"on_each_member's_sign": {"agree": 2, "disagree": 0}, "on_each_pair's_order": {"agree": 1, "disagree": 0}}, "HSE06-D3(BJ) against r²SCAN+rVV10": {"on_each_member's_sign": {"agree": 2, "disagree": 0}, "on_each_pair's_order": {"agree": 1, "disagree": 0}, "mean_difference": 0.04, "mean_absolute_difference_as_percent_of_the_mean_size": 11.9, "mean_absolute_difference_in_changes_between_members_as_percent_of_their_mean_size": 35.6}, "rev-vdW-DF2 against r²SCAN+rVV10": {"on_each_member's_sign": {"agree": 2, "disagree": 0}, "on_each_pair's_order": {"agree": 1, "disagree": 0}, "mean_difference": -0.065, "mean_absolute_difference_as_percent_of_the_mean_size": 9.6, "mean_absolute_difference_in_changes_between_members_as_percent_of_their_mean_size": 2.2}, "ωB97M-V against r²SCAN+rVV10": {"on_each_member's_sign": {"agree": 2, "disagree": 0}, "on_each_pair's_order": {"agree": 1, "disagree": 0}, "mean_difference": 0.115, "mean_absolute_difference_as_percent_of_the_mean_size": 17.0, "mean_absolute_difference_in_changes_between_members_as_percent_of_their_mean_size": 46.7}, "RPBE against r²SCAN+rVV10": {"on_each_member's_sign": {"agree": 2, "disagree": 0}, "on_each_pair's_order": {"agree": 1, "disagree": 0}, "mean_difference": 0.0, "mean_absolute_difference_as_percent_of_the_mean_size": 37.0, "mean_absolute_difference_in_changes_between_members_as_percent_of_their_mean_size": 111.1}}}, {"quantity": "the largest rise on the whole way from the reactants to the products, any desorption included, in eV", "methods_and_checks": ["Plane-wave PAW DFT on slabs in the DFT code, with no zero-point terms. A learned potential proposed the structures, r²SCAN+rVV10 converged them, and any other method is a single point on those. This sort of step missed our check against measurements. Against 4 measured apparent activation energies, of silanes with silica's OH and of water with Al–CH₃, with zero-point terms added, r²SCAN+rVV10 was off by 0.27 eV on average (31% of their mean size), and too low in 2. On the same structures the error was 0.26 eV (30%) in HSE06-D3(BJ), 0.28 eV (33%) in rev-vdW-DF2, 0.48 eV (56%) in RPBE. Of 5 differences over 0.3 eV between those cases, r²SCAN+rVV10 had the right sign in 3, and was off by 0.45 eV (55%) on average. One reference was measured in supercritical CO₂, and one is our slope through two measured rates. No barrier of a metal precursor, or on a nitride, was checked. As a rough test of energies, one molecule's ligand exchanges in r²SCAN+rVV10 released this share of a whole cycle's measured heat, which includes the film's condensation: 72% for Al₂O₃. RPBE has no dispersion term, so can put a state that dispersion binds, as it does a large adsorbed molecule, far too high. The methods' agreement is therefore also counted without it."], "members": [{"member": "Cl (monomer)", "note": "Its own record lists a doubt. It lies at whichever site of one amorphous patch its own search chose, so a difference from another member can be that of their sites.", "r²SCAN+rVV10": 1.11, "HSE06-D3(BJ)": 1.09, "rev-vdW-DF2": 0.97, "RPBE": 1.15, "ωB97M-V": 1.01}, {"member": "Et (monomer)", "note": "It lies at whichever site of one amorphous patch its own search chose, so a difference from another member can be that of their sites.", "r²SCAN+rVV10": 0.45, "HSE06-D3(BJ)": 0.57, "rev-vdW-DF2": 0.38, "RPBE": 0.2, "ωB97M-V": 0.67}], "agreement": {"margin": 0.03, "all methods but RPBE": {"on_each_member's_sign": {"agree": 2, "disagree": 0}, "on_each_pair's_order": {"agree": 1, "disagree": 0}}, "all methods": {"on_each_member's_sign": {"agree": 2, "disagree": 0}, "on_each_pair's_order": {"agree": 1, "disagree": 0}}, "HSE06-D3(BJ) against r²SCAN+rVV10": {"on_each_member's_sign": {"agree": 2, "disagree": 0}, "on_each_pair's_order": {"agree": 1, "disagree": 0}, "mean_difference": 0.05, "mean_absolute_difference_as_percent_of_the_mean_size": 9.0, "mean_absolute_difference_in_changes_between_members_as_percent_of_their_mean_size": 21.2}, "rev-vdW-DF2 against r²SCAN+rVV10": {"on_each_member's_sign": {"agree": 2, "disagree": 0}, "on_each_pair's_order": {"agree": 1, "disagree": 0}, "mean_difference": -0.105, "mean_absolute_difference_as_percent_of_the_mean_size": 13.5, "mean_absolute_difference_in_changes_between_members_as_percent_of_their_mean_size": 10.6}, "ωB97M-V against r²SCAN+rVV10": {"on_each_member's_sign": {"agree": 2, "disagree": 0}, "on_each_pair's_order": {"agree": 1, "disagree": 0}, "mean_difference": 0.06, "mean_absolute_difference_as_percent_of_the_mean_size": 20.5, "mean_absolute_difference_in_changes_between_members_as_percent_of_their_mean_size": 48.5}, "RPBE against r²SCAN+rVV10": {"on_each_member's_sign": {"agree": 2, "disagree": 0}, "on_each_pair's_order": {"agree": 1, "disagree": 0}, "mean_difference": -0.105, "mean_absolute_difference_as_percent_of_the_mean_size": 18.6, "mean_absolute_difference_in_changes_between_members_as_percent_of_their_mean_size": 43.9}}}, {"quantity": "the saddle's energy from the gas, in eV", "methods_and_checks": ["Plane-wave PAW DFT on slabs in the DFT code, with no zero-point terms. A learned potential proposed the structures, r²SCAN+rVV10 converged them, and any other method is a single point on those. This sort of step missed our check against measurements. Against 4 measured apparent activation energies, of silanes with silica's OH and of water with Al–CH₃, with zero-point terms added, r²SCAN+rVV10 was off by 0.27 eV on average (31% of their mean size), and too low in 2. On the same structures the error was 0.26 eV (30%) in HSE06-D3(BJ), 0.28 eV (33%) in rev-vdW-DF2, 0.48 eV (56%) in RPBE. Of 5 differences over 0.3 eV between those cases, r²SCAN+rVV10 had the right sign in 3, and was off by 0.45 eV (55%) on average. One reference was measured in supercritical CO₂, and one is our slope through two measured rates. No barrier of a metal precursor, or on a nitride, was checked. As a rough test of energies, one molecule's ligand exchanges in r²SCAN+rVV10 released this share of a whole cycle's measured heat, which includes the film's condensation: 72% for Al₂O₃. RPBE has no dispersion term, so can put a state that dispersion binds, as it does a large adsorbed molecule, far too high. The methods' agreement is therefore also counted without it."], "members": [{"member": "Cl (monomer)", "note": "Its own record lists a doubt. It lies at whichever site of one amorphous patch its own search chose, so a difference from another member can be that of their sites.", "r²SCAN+rVV10": -1.88, "HSE06-D3(BJ)": -2.08, "rev-vdW-DF2": -1.61, "RPBE": -0.42, "ωB97M-V": -1.84}, {"member": "Et (monomer)", "note": "It lies at whichever site of one amorphous patch its own search chose, so a difference from another member can be that of their sites.", "r²SCAN+rVV10": -1.55, "HSE06-D3(BJ)": -1.57, "rev-vdW-DF2": -1.28, "RPBE": -0.06, "ωB97M-V": -1.33}], "agreement": {"margin": 0.03, "all methods but RPBE": {"on_each_member's_sign": {"agree": 2, "disagree": 0}, "on_each_pair's_order": {"agree": 1, "disagree": 0}}, "all methods": {"on_each_member's_sign": {"agree": 2, "disagree": 0}, "on_each_pair's_order": {"agree": 1, "disagree": 0}}, "HSE06-D3(BJ) against r²SCAN+rVV10": {"on_each_member's_sign": {"agree": 2, "disagree": 0}, "on_each_pair's_order": {"agree": 1, "disagree": 0}, "mean_difference": -0.11, "mean_absolute_difference_as_percent_of_the_mean_size": 6.4, "mean_absolute_difference_in_changes_between_members_as_percent_of_their_mean_size": 54.5}, "rev-vdW-DF2 against r²SCAN+rVV10": {"on_each_member's_sign": {"agree": 2, "disagree": 0}, "on_each_pair's_order": {"agree": 1, "disagree": 0}, "mean_difference": 0.27, "mean_absolute_difference_as_percent_of_the_mean_size": 15.7, "mean_absolute_difference_in_changes_between_members_as_percent_of_their_mean_size": 0.0}, "ωB97M-V against r²SCAN+rVV10": {"on_each_member's_sign": {"agree": 2, "disagree": 0}, "on_each_pair's_order": {"agree": 1, "disagree": 0}, "mean_difference": 0.13, "mean_absolute_difference_as_percent_of_the_mean_size": 7.6, "mean_absolute_difference_in_changes_between_members_as_percent_of_their_mean_size": 54.5}, "RPBE against r²SCAN+rVV10": {"on_each_member's_sign": {"agree": 2, "disagree": 0}, "on_each_pair's_order": {"agree": 1, "disagree": 0}, "mean_difference": 1.48, "mean_absolute_difference_as_percent_of_the_mean_size": 86.0, "mean_absolute_difference_in_changes_between_members_as_percent_of_their_mean_size": 9.1}}}, {"quantity": "the adsorption energy, in eV", "methods_and_checks": ["Plane-wave PAW DFT on slabs in the DFT code, with no zero-point terms. A learned potential proposed the structures, r²SCAN+rVV10 converged them, and any other method is a single point on those. This sort of step missed our check against measurements. Against 4 measured apparent activation energies, of silanes with silica's OH and of water with Al–CH₃, with zero-point terms added, r²SCAN+rVV10 was off by 0.27 eV on average (31% of their mean size), and too low in 2. On the same structures the error was 0.26 eV (30%) in HSE06-D3(BJ), 0.28 eV (33%) in rev-vdW-DF2, 0.48 eV (56%) in RPBE. Of 5 differences over 0.3 eV between those cases, r²SCAN+rVV10 had the right sign in 3, and was off by 0.45 eV (55%) on average. One reference was measured in supercritical CO₂, and one is our slope through two measured rates. No barrier of a metal precursor, or on a nitride, was checked. As a rough test of energies, one molecule's ligand exchanges in r²SCAN+rVV10 released this share of a whole cycle's measured heat, which includes the film's condensation: 72% for Al₂O₃. RPBE has no dispersion term, so can put a state that dispersion binds, as it does a large adsorbed molecule, far too high. The methods' agreement is therefore also counted without it."], "members": [{"member": "Cl (monomer)", "note": "Its own record lists a doubt. It lies at whichever site of one amorphous patch its own search chose, so a difference from another member can be that of their sites.", "r²SCAN+rVV10": -2.78, "HSE06-D3(BJ)": -2.94, "rev-vdW-DF2": -2.45, "RPBE": -1.57, "ωB97M-V": -2.75}, {"member": "Et (monomer)", "note": "It lies at whichever site of one amorphous patch its own search chose, so a difference from another member can be that of their sites.", "r²SCAN+rVV10": -2.01, "HSE06-D3(BJ)": -2.14, "rev-vdW-DF2": -1.66, "RPBE": -0.26, "ωB97M-V": -2.0}], "agreement": {"margin": 0.03, "all methods but RPBE": {"on_each_member's_sign": {"agree": 2, "disagree": 0}, "on_each_pair's_order": {"agree": 1, "disagree": 0}}, "all methods": {"on_each_member's_sign": {"agree": 2, "disagree": 0}, "on_each_pair's_order": {"agree": 1, "disagree": 0}}, "HSE06-D3(BJ) against r²SCAN+rVV10": {"on_each_member's_sign": {"agree": 2, "disagree": 0}, "on_each_pair's_order": {"agree": 1, "disagree": 0}, "mean_difference": -0.145, "mean_absolute_difference_as_percent_of_the_mean_size": 6.1, "mean_absolute_difference_in_changes_between_members_as_percent_of_their_mean_size": 3.9}, "rev-vdW-DF2 against r²SCAN+rVV10": {"on_each_member's_sign": {"agree": 2, "disagree": 0}, "on_each_pair's_order": {"agree": 1, "disagree": 0}, "mean_difference": 0.34, "mean_absolute_difference_as_percent_of_the_mean_size": 14.2, "mean_absolute_difference_in_changes_between_members_as_percent_of_their_mean_size": 2.6}, "ωB97M-V against r²SCAN+rVV10": {"on_each_member's_sign": {"agree": 2, "disagree": 0}, "on_each_pair's_order": {"agree": 1, "disagree": 0}, "mean_difference": 0.02, "mean_absolute_difference_as_percent_of_the_mean_size": 0.8, "mean_absolute_difference_in_changes_between_members_as_percent_of_their_mean_size": 2.6}, "RPBE against r²SCAN+rVV10": {"on_each_member's_sign": {"agree": 2, "disagree": 0}, "on_each_pair's_order": {"agree": 1, "disagree": 0}, "mean_difference": 1.48, "mean_absolute_difference_as_percent_of_the_mean_size": 61.8, "mean_absolute_difference_in_changes_between_members_as_percent_of_their_mean_size": 70.1}}}, {"quantity": "the reaction energy, in eV", "methods_and_checks": ["Plane-wave PAW DFT on slabs in the DFT code, with no zero-point terms. A learned potential proposed the structures, r²SCAN+rVV10 converged them, and any other method is a single point on those. This sort of step missed our check against measurements. Against 4 measured apparent activation energies, of silanes with silica's OH and of water with Al–CH₃, with zero-point terms added, r²SCAN+rVV10 was off by 0.27 eV on average (31% of their mean size), and too low in 2. On the same structures the error was 0.26 eV (30%) in HSE06-D3(BJ), 0.28 eV (33%) in rev-vdW-DF2, 0.48 eV (56%) in RPBE. Of 5 differences over 0.3 eV between those cases, r²SCAN+rVV10 had the right sign in 3, and was off by 0.45 eV (55%) on average. One reference was measured in supercritical CO₂, and one is our slope through two measured rates. No barrier of a metal precursor, or on a nitride, was checked. As a rough test of energies, one molecule's ligand exchanges in r²SCAN+rVV10 released this share of a whole cycle's measured heat, which includes the film's condensation: 72% for Al₂O₃. RPBE has no dispersion term, so can put a state that dispersion binds, as it does a large adsorbed molecule, far too high. The methods' agreement is therefore also counted without it."], "members": [{"member": "Cl (monomer)", "note": "Its own record lists a doubt. It lies at whichever site of one amorphous patch its own search chose, so a difference from another member can be that of their sites.", "r²SCAN+rVV10": -1.97, "HSE06-D3(BJ)": -2.08, "rev-vdW-DF2": -1.75, "RPBE": -1.24, "ωB97M-V": -1.97}, {"member": "Et (monomer)", "note": "It lies at whichever site of one amorphous patch its own search chose, so a difference from another member can be that of their sites.", "r²SCAN+rVV10": -3.54, "HSE06-D3(BJ)": -3.61, "rev-vdW-DF2": -3.24, "RPBE": -2.36, "ωB97M-V": -3.52}], "agreement": {"margin": 0.03, "all methods but RPBE": {"on_each_member's_sign": {"agree": 2, "disagree": 0}, "on_each_pair's_order": {"agree": 1, "disagree": 0}}, "all methods": {"on_each_member's_sign": {"agree": 2, "disagree": 0}, "on_each_pair's_order": {"agree": 1, "disagree": 0}}, "HSE06-D3(BJ) against r²SCAN+rVV10": {"on_each_member's_sign": {"agree": 2, "disagree": 0}, "on_each_pair's_order": {"agree": 1, "disagree": 0}, "mean_difference": -0.09, "mean_absolute_difference_as_percent_of_the_mean_size": 3.3, "mean_absolute_difference_in_changes_between_members_as_percent_of_their_mean_size": 2.5}, "rev-vdW-DF2 against r²SCAN+rVV10": {"on_each_member's_sign": {"agree": 2, "disagree": 0}, "on_each_pair's_order": {"agree": 1, "disagree": 0}, "mean_difference": 0.26, "mean_absolute_difference_as_percent_of_the_mean_size": 9.4, "mean_absolute_difference_in_changes_between_members_as_percent_of_their_mean_size": 5.1}, "ωB97M-V against r²SCAN+rVV10": {"on_each_member's_sign": {"agree": 2, "disagree": 0}, "on_each_pair's_order": {"agree": 1, "disagree": 0}, "mean_difference": 0.01, "mean_absolute_difference_as_percent_of_the_mean_size": 0.4, "mean_absolute_difference_in_changes_between_members_as_percent_of_their_mean_size": 1.3}, "RPBE against r²SCAN+rVV10": {"on_each_member's_sign": {"agree": 2, "disagree": 0}, "on_each_pair's_order": {"agree": 1, "disagree": 0}, "mean_difference": 0.955, "mean_absolute_difference_as_percent_of_the_mean_size": 34.7, "mean_absolute_difference_in_changes_between_members_as_percent_of_their_mean_size": 28.7}}}]}